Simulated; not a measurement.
{"material": "amorphous Sn₆₄Ga₂₀Si₁₆ oxide", "nominal_atomic_percent": {"Ga": 6.9, "O": 65.52, "Si": 5.52, "Sn": 22.07}, "how_its_cells_were_made": "The learned potential PET-MAD-S 1.6 cooled 6 melts of about 100 atoms (starting temperature 3200 to 3600 K) at 70 to 79 K/ps, with its pressure corrected to DFT's, to 45% of their starting temperature, and then to 300 K in a few ps. VASP, in r²SCAN+rVV10 without spin, then relaxed each glass's atoms and volume at 0 K. Springs kept the hot anions from pairing. So fast a quench leaves more disorder than a real glass has, and the composition may really crystallise or unmix.", "cell": "Number 2 of 6. One cell's values scatter about the glass's.", "atoms_in_the_cell": {"Ga": 8, "O": 66, "Si": 5, "Sn": 22}, "structure": {"method": "A learned potential's quench, last relaxed in r²SCAN+rVV10 by our DFT code.", "cubic_cell_side_angstrom": 10.888, "positions_angstrom": {"Ga": [[1.27, 1.79, 0.89], [0.8, 0.64, 8.51], [9.91, 5.56, 4.04], [5.96, 2.05, 0.23], [10.09, 2.21, 3.15], [4.21, 2.46, 2.48], [9.9, 3.29, 8.25], [5.98, 1.38, 6.53]], "O": [[9.13, 9.23, 2.73], [5.69, 8.42, 10.39], [10.81, 5.0, 8.23], [4.2, 6.26, 10.59], [0.58, 9.72, 3.92], [4.76, 5.52, 6.55], [6.48, 9.97, 3.23], [7.03, 5.7, 0.6], [6.31, 3.06, 9.46], [1.01, 0.54, 2.19], [8.7, 9.52, 5.73], [7.31, 7.84, 4.17], [1.78, 1.13, 10.15], [3.0, 10.13, 5.64], [0.77, 5.37, 3.7], [1.67, 7.9, 6.24], [7.32, 0.7, 10.71], [3.27, 5.66, 4.51], [4.33, 8.24, 2.08], [9.03, 3.68, 3.71], [2.36, 4.68, 7.4], [5.65, 5.86, 2.73], [9.75, 7.42, 4.89], [9.19, 2.98, 9.88], [6.08, 5.64, 8.77], [9.61, 5.1, 5.84], [8.92, 5.87, 2.4], [8.28, 4.45, 7.92], [6.45, 3.19, 6.47], [0.86, 2.72, 8.38], [5.44, 1.14, 1.86], [2.11, 7.61, 3.32], [3.7, 3.54, 9.34], [5.0, 3.61, 1.05], [2.71, 2.78, 1.28], [3.21, 10.1, 3.11], [7.1, 0.33, 7.61], [10.15, 10.76, 0.22], [7.91, 1.42, 5.14], [9.45, 2.4, 6.76], [1.11, 9.59, 8.86], [0.09, 10.72, 6.44], [4.94, 0.65, 10.05], [1.6, 4.75, 10.14], [0.28, 1.8, 4.5], [7.2, 5.16, 4.63], [4.88, 9.3, 8.1], [7.63, 3.21, 0.94], [9.81, 0.36, 8.61], [2.84, 5.51, 1.92], [6.11, 3.04, 3.49], [2.51, 0.47, 7.77], [10.21, 8.19, 0.34], [4.52, 2.08, 7.44], [4.76, 7.91, 5.26], [1.74, 8.99, 1.16], [7.68, 7.13, 6.7], [8.89, 6.09, 9.8], [5.48, 0.54, 4.98], [7.22, 8.07, 1.54], [10.16, 8.01, 7.69], [3.19, 7.36, 8.08], [10.54, 2.61, 1.34], [3.25, 1.91, 3.92], [8.64, 1.14, 2.47], [8.06, 9.03, 9.4]], "Si": [[2.18, 5.98, 3.27], [7.6, 8.86, 2.9], [8.28, 7.96, 5.47], [1.36, 4.3, 8.62], [2.8, 8.69, 2.32]], "Sn": [[7.65, 4.43, 9.94], [3.29, 4.48, 0.29], [1.8, 0.57, 4.12], [3.48, 1.56, 9.1], [7.22, 4.47, 2.54], [6.81, 1.13, 3.4], [5.47, 6.13, 4.72], [2.83, 6.26, 6.39], [2.76, 9.35, 7.53], [9.26, 6.21, 7.66], [4.62, 9.72, 4.49], [10.87, 9.7, 1.82], [10.03, 9.29, 9.41], [5.23, 3.97, 7.91], [9.0, 1.58, 0.44], [6.46, 10.23, 9.39], [5.44, 7.04, 1.06], [8.22, 3.62, 5.67], [9.0, 0.44, 6.67], [0.03, 8.89, 5.65], [8.74, 6.95, 0.7], [5.0, 7.31, 8.91]]}}, "density": {"method": "The volume that VASP's r²SCAN+rVV10 gave after the learned potential's quench.", "known_error": "It was 4% from the measured density (root mean square) in 45 oxide glasses and dense films.", "g_per_cm3": 5.62}, "thermal_conductivity": {"method": "Calculated by the harmonic theory of Allen and Feldman, in r²SCAN+rVV10 without spin, by our plane-wave PAW DFT code. That relaxed the cell's atoms again at its volume, to 0.003 eV/Å, and found its force constants by perturbation theory, at 500 eV and Γ. They were interpolated to 4×4×4 wavevectors, with the long-ranged forces of the Born charges. A mode's diffusivity sums its couplings to the others by the heat flux, and we gave that sum's delta function a Gaussian's standard deviation of 1.2 meV, which is four spacings of the lower half of the modes. The modes have Bose–Einstein statistics, and the structure is frozen at every temperature. Anharmonicity, the long free paths of sound waves, any electrons' heat and a film's interfaces are left out.", "known_error": "It usually reads low, and it failed its check on films. For about 55 bulk oxide glasses at room temperature, it gave a median 0.8 of the measured value, and 0.65 to 1.1 for eight in ten. About a quarter of those were measured as diffusivities, which we multiplied by our own heat capacities. For 19 oxide and nitride films the median was 0.8 too, but that range was 0.5 to 1.6, and it predicted the changes between one laboratory's films no better than assuming none. In–Zn and In–Ga–Zn oxides read 0.45 to 0.75, and no oxide of Hf or Zr could be checked. Other temperatures are nearly unchecked, and the cold values can be much lower still, as Si₃N₄'s was at 100 K.", "at_300_k_w_per_m_k": 0.744, "along_x_y_and_z_at_300_k_w_per_m_k": [0.759, 0.742, 0.73], "by_temperature_w_per_m_k": {"100 K": 0.403, "150 K": 0.541, "200 K": 0.634, "250 K": 0.699, "300 K": 0.744, "400 K": 0.8, "500 K": 0.83, "600 K": 0.849}}, "dielectric_response": {"method": "Perturbation theory in r²SCAN+rVV10 by our DFT code, on a shifted 2×2×2 mesh, with the ions' part from the harmonic modes at Γ. One soft mode can dominate that part in a cell.", "known_error": "These weren't themselves checked against measurements. In 356 oxide cells both constants were a median 2% above those of a method in VASP, whose static constant erred by about 25% against measured oxides. That one was 1.6 to 1.8 times too high for five of nine films with much La or Zr, and only 0.4 to 0.6 of the four highest measured constants, those of Nb₂O₅, SrTa₂O₆, LaLuO₃ and a bismuth borate.", "electronic_dielectric_constant": 3.83, "static_dielectric_constant": 12.1, "mean_born_charges_e": {"Ga": 3.03, "O": -1.99, "Si": 3.35, "Sn": 4.1}}, "run_times": ["r²SCAN+rVV10 relaxation, perturbation theory with a field and Allen–Feldman sums in our DFT code (101 atoms): 631 s on 16 vCPUs (AMD EPYC)."]}